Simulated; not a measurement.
{"material": "amorphous Sr₀.₇Ga₀.₃O₁.₁₅ on GaN", "family": "amorphous insulators on GaN and silicon carbide", "design": {"channel": "GaN", "host": "Sr", "guest": "Ga", "share": 0.3, "nitrogen": 0}, "what": "one periodic stack of amorphous Sr₀.₇Ga₀.₃O₁.₁₅ and GaN(0001), with two interfaces", "formula": "Ga136Sr37H18N120O70", "method": "Quenched from the melt with the learned potential PET-MAD, and partly relaxed in r²SCAN with the channel's inner planes held. The barriers use this stack's line-up, HSE06 edges for the channel, and dielectric-dependent PBE0 edges for the vibrating glass. The channel is two mirrored halves, whose backs are capped with hydrogen and face each other across a gap.", "check_against_measurements": {"summary": "Barriers for holes were compared with 18 photoemission values from three groups, mostly of simple oxides on GaN. A change of insulator within one group's values was 0.63 eV off, against 1.03 eV for predicting no change, but among the metal oxides alone it was hardly better than predicting no change. Barriers for electrons failed the same check (1.6 eV off, no better than no change), and oxynitrides, the interface's own dipole and the other properties are unchecked.", "properties": {"barrier for holes": {"bar": "missed, with an error in a change of 0.63 eV, where 0.5 was allowed and predicting no change gives 1.03", "least_change_taken_as_resolved": "0.65 eV"}}, "failed": {"barrier for electrons": "an error in a change of 1.63 eV, against a bar of 0.50 and 1.60 for predicting no change"}}, "known_limit": "Against 12 measured cases on GaN and SiC, ten of this method's conduction edges were within about 0.8 eV, as often high as low. MgO's was about 3 eV too low, and that of an oxide of Al and Ti 1.5 eV too high. So a change in the barrier for electrons between insulators was no better than predicting none.", "caveats": ["By our own rule, a cell is partly crystallised if its cations' strongest Bragg peak is over half a perfect crystal's. Glassy ones have 0.15 to 0.4 of it, and some lie between.", "The hybrid's gaps of these glasses can miss those of real films by about 2 eV either way. Silica's is 9.9 eV against a measured 8.9 (Afanas'ev and Stesmans, 2000), and MgO's barriers on GaN are 2.3 eV for holes and 0.1 for electrons, against a measured 1.2 and 2.8 (Supardan and colleagues, 2019)."], "quench_ps": 13.8, "partly_crystallised": false, "strongest_bragg_peak_of_the_cations": 0.158, "barriers_ev": {"electrons": 1.434, "holes": 0.409}, "r2scan_gap_at_one_k_point_ev": 1.356, "largest_force_left_ev_angstrom": 0.092, "structure_from_learned_potential": {"lattice_angstrom": [[9.567, 5.524, 0.0], [-9.567, 5.524, 0.0], [0.0, 0.0, 50.357]], "sites_fractional": [["Ga", 0.0021, 0.4987, 0.5553], ["Ga", 0.1608, 0.8295, 0.5601], ["Ga", 0.9991, 0.9967, 0.5574], ["Ga", 0.1656, 0.3275, 0.5556], ["Ga", 0.3288, 0.6606, 0.5581], ["Ga", 0.3372, 0.1645, 0.5569], ["Ga", 0.498, 0.4961, 0.5572], ["Ga", 0.6731, 0.8399, 0.5591], ["Ga", 0.498, 0.9978, 0.5497], ["Ga", 0.6662, 0.3317, 0.5559], ["Ga", 0.8312, 0.6646, 0.5571], ["Ga", 0.8339, 0.1697, 0.558], ["N", 0.1673, 0.6678, 0.5446], ["N", 0.3293, 0.9943, 0.5441], ["N", 0.1685, 0.1613, 0.5445], ["N", 0.333, 0.4983, 0.5442], ["N", 0.4994, 0.8294, 0.546], ["N", 0.5014, 0.3322, 0.5436], ["N", 0.6646, 0.6686, 0.5456], ["N", 0.8349, 0.0031, 0.5445], ["N", 0.6657, 0.1654, 0.5439], ["N", 0.8335, 0.4976, 0.5441], ["N", 0.9976, 0.8305, 0.5446], ["N", 0.9989, 0.3312, 0.5435], ["Ga", 0.1671, 0.6677, 0.5059], ["Ga", 0.3303, 0.9989, 0.505], ["Ga", 0.1665, 0.1655, 0.5056], ["Ga", 0.3335, 0.4998, 0.5056], ["Ga", 0.5001, 0.8303, 0.5054], ["Ga", 0.5, 0.3334, 0.5053], ["Ga", 0.6665, 0.667, 0.5063], ["Ga", 0.8338, 0.0004, 0.506], ["Ga", 0.6688, 0.1684, 0.5046], ["Ga", 0.8337, 0.5004, 0.5053], ["Ga", 1.0, 0.8331, 0.506], ["Ga", 0.9998, 0.3329, 0.5052], ["N", 0.0, 0.5, 0.4929], ["N", 0.1667, 0.8333, 0.4929], ["N", 0.0, 0.0, 0.4929], ["N", 0.1667, 0.3333, 0.4929], ["N", 0.3333, 0.6667, 0.4929], ["N", 0.3333, 0.1667, 0.4929], ["N", 0.5, 0.5, 0.4929], ["N", 0.6667, 0.8333, 0.4929], ["N", 0.5, 0.0, 0.4929], ["N", 0.6667, 0.3333, 0.4929], ["N", 0.8333, 0.6667, 0.4929], ["N", 0.8333, 0.1667, 0.4929], ["Ga", 0.0, 0.5, 0.454], ["Ga", 0.1667, 0.8333, 0.454], ["Ga", 0.0, 0.0, 0.454], ["Ga", 0.1667, 0.3333, 0.454], ["Ga", 0.3333, 0.6667, 0.454], ["Ga", 0.3333, 0.1667, 0.454], ["Ga", 0.5, 0.5, 0.454], ["Ga", 0.6667, 0.8333, 0.454], ["Ga", 0.5, 0.0, 0.454], ["Ga", 0.6667, 0.3333, 0.454], ["Ga", 0.8333, 0.6667, 0.454], ["Ga", 0.8333, 0.1667, 0.454], ["N", 0.1667, 0.6667, 0.4413], ["N", 0.3333, 1.0, 0.4413], ["N", 0.1667, 0.1667, 0.4413], ["N", 0.3333, 0.5, 0.4413], ["N", 0.5, 0.8333, 0.4413], ["N", 0.5, 0.3333, 0.4413], ["N", 0.6667, 0.6667, 0.4413], ["N", 0.8333, 1.0, 0.4413], ["N", 0.6667, 0.1667, 0.4413], ["N", 0.8333, 0.5, 0.4413], ["N", 0.0, 0.8333, 0.4413], ["N", 1.0, 0.3333, 0.4413], ["Ga", 0.1667, 0.6667, 0.4025], ["Ga", 0.3333, 1.0, 0.4025], ["Ga", 0.1667, 0.1667, 0.4025], ["Ga", 0.3333, 0.5, 0.4025], ["Ga", 0.5, 0.8333, 0.4025], ["Ga", 0.5, 0.3333, 0.4025], ["Ga", 0.6667, 0.6667, 0.4025], ["Ga", 0.8333, 1.0, 0.4025], ["Ga", 0.6667, 0.1667, 0.4025], ["Ga", 0.8333, 0.5, 0.4025], ["Ga", 0.0, 0.8333, 0.4025], ["Ga", 1.0, 0.3333, 0.4025], ["N", 0.0, 0.5, 0.3897], ["N", 0.1667, 0.8333, 0.3897], ["N", 0.0, 0.0, 0.3897], ["N", 0.1667, 0.3333, 0.3897], ["N", 0.3333, 0.6667, 0.3897], ["N", 0.3333, 0.1667, 0.3897], ["N", 0.5, 0.5, 0.3897], ["N", 0.6667, 0.8333, 0.3897], ["N", 0.5, 0.0, 0.3897], ["N", 0.6667, 0.3333, 0.3897], ["N", 0.8333, 0.6667, 0.3897], ["N", 0.8333, 0.1667, 0.3897], ["Ga", 0.0, 0.5, 0.3509], ["Ga", 0.1667, 0.8333, 0.3509], ["Ga", 0.0, 0.0, 0.3509], ["Ga", 0.1667, 0.3333, 0.3509], ["Ga", 0.3333, 0.6667, 0.3509], ["Ga", 0.3333, 0.1667, 0.3509], ["Ga", 0.5, 0.5, 0.3509], ["Ga", 0.6667, 0.8333, 0.3509], ["Ga", 0.5, 0.0, 0.3509], ["Ga", 0.6667, 0.3333, 0.3509], ["Ga", 0.8333, 0.6667, 0.3509], ["Ga", 0.8333, 0.1667, 0.3509], ["N", 0.1667, 0.6667, 0.3382], ["N", 0.3333, 1.0, 0.3382], ["N", 0.1667, 0.1667, 0.3382], ["N", 0.3333, 0.5, 0.3382], ["N", 0.5, 0.8333, 0.3382], ["N", 0.5, 0.3333, 0.3382], ["N", 0.6667, 0.6667, 0.3382], ["N", 0.8333, 1.0, 0.3382], ["N", 0.6667, 0.1667, 0.3382], ["N", 0.8333, 0.5, 0.3382], ["N", 0.0, 0.8333, 0.3382], ["N", 1.0, 0.3333, 0.3382], ["H", 0.3333, 1.0, 0.3179], ["H", 0.1667, 0.1667, 0.3179], ["H", 0.3333, 0.5, 0.3179], ["H", 0.5, 0.8333, 0.3179], ["H", 0.6667, 0.6667, 0.3179], ["H", 0.6667, 0.1667, 0.3179], ["H", 0.8333, 0.5, 0.3179], ["H", 0.0, 0.8333, 0.3179], ["H", 1.0, 0.3333, 0.3179], ["Ga", 0.0005, 0.505, 0.9967], ["Ga", 0.1689, 0.8417, 0.9977], ["Ga", 0.0008, 0.9988, 0.0013], ["Ga", 0.1633, 0.3348, 0.9984], ["Ga", 0.3314, 0.6649, 0.9949], ["Ga", 0.3348, 0.169, 0.0076], ["Ga", 0.4991, 0.502, 0.0017], ["Ga", 0.6694, 0.8364, 0.9979], ["Ga", 0.501, 0.0004, 0.9998], ["Ga", 0.6686, 0.3342, 0.0032], ["Ga", 0.8311, 0.665, 0.9985], ["Ga", 0.8382, 0.1712, 0.004], ["N", 0.1698, 0.6737, 0.0103], ["N", 0.3359, 0.0018, 0.0132], ["N", 0.1664, 0.1675, 0.013], ["N", 0.3306, 0.5012, 0.0119], ["N", 0.4998, 0.8321, 0.0107], ["N", 0.5015, 0.3346, 0.0147], ["N", 0.6676, 0.6711, 0.0124], ["N", 0.835, 0.0005, 0.0131], ["N", 0.6665, 0.1657, 0.0138], ["N", 0.8346, 0.5023, 0.0129], ["N", 0.9992, 0.8311, 0.012], ["N", 0.0022, 0.3407, 0.0132], ["Ga", 0.1676, 0.6673, 0.0497], ["Ga", 0.3333, 0.9976, 0.0523], ["Ga", 0.1647, 0.1674, 0.0524], ["Ga", 0.3323, 0.501, 0.0507], ["Ga", 0.4995, 0.8315, 0.0502], ["Ga", 0.5017, 0.3352, 0.0533], ["Ga", 0.6679, 0.6683, 0.0512], ["Ga", 0.8325, 0.9987, 0.0519], ["Ga", 0.666, 0.1659, 0.0523], ["Ga", 0.8355, 0.5016, 0.0514], ["Ga", 1.0, 0.8319, 0.0511], ["Ga", 0.0014, 0.3361, 0.0515], ["N", 0.0, 0.5, 0.0643], ["N", 0.1667, 0.8333, 0.0643], ["N", 0.0, 0.0, 0.0643], ["N", 0.1667, 0.3333, 0.0643], ["N", 0.3333, 0.6667, 0.0643], ["N", 0.3333, 0.1667, 0.0643], ["N", 0.5, 0.5, 0.0643], ["N", 0.6667, 0.8333, 0.0643], ["N", 0.5, 0.0, 0.0643], ["N", 0.6667, 0.3333, 0.0643], ["N", 0.8333, 0.6667, 0.0643], ["N", 0.8333, 0.1667, 0.0643], ["Ga", 0.0, 0.5, 0.1032], ["Ga", 0.1667, 0.8333, 0.1032], ["Ga", 0.0, 0.0, 0.1032], ["Ga", 0.1667, 0.3333, 0.1032], ["Ga", 0.3333, 0.6667, 0.1032], ["Ga", 0.3333, 0.1667, 0.1032], ["Ga", 0.5, 0.5, 0.1032], ["Ga", 0.6667, 0.8333, 0.1032], ["Ga", 0.5, 0.0, 0.1032], ["Ga", 0.6667, 0.3333, 0.1032], ["Ga", 0.8333, 0.6667, 0.1032], ["Ga", 0.8333, 0.1667, 0.1032], ["N", 0.1667, 0.6667, 0.1159], ["N", 0.3333, 1.0, 0.1159], ["N", 0.1667, 0.1667, 0.1159], ["N", 0.3333, 0.5, 0.1159], ["N", 0.5, 0.8333, 0.1159], ["N", 0.5, 0.3333, 0.1159], ["N", 0.6667, 0.6667, 0.1159], ["N", 0.8333, 1.0, 0.1159], ["N", 0.6667, 0.1667, 0.1159], ["N", 0.8333, 0.5, 0.1159], ["N", 0.0, 0.8333, 0.1159], ["N", 1.0, 0.3333, 0.1159], ["Ga", 0.1667, 0.6667, 0.1547], ["Ga", 0.3333, 1.0, 0.1547], ["Ga", 0.1667, 0.1667, 0.1547], ["Ga", 0.3333, 0.5, 0.1547], ["Ga", 0.5, 0.8333, 0.1547], ["Ga", 0.5, 0.3333, 0.1547], ["Ga", 0.6667, 0.6667, 0.1547], ["Ga", 0.8333, 1.0, 0.1547], ["Ga", 0.6667, 0.1667, 0.1547], ["Ga", 0.8333, 0.5, 0.1547], ["Ga", 0.0, 0.8333, 0.1547], ["Ga", 1.0, 0.3333, 0.1547], ["N", 0.0, 0.5, 0.1674], ["N", 0.1667, 0.8333, 0.1674], ["N", 0.0, 0.0, 0.1674], ["N", 0.1667, 0.3333, 0.1674], ["N", 0.3333, 0.6667, 0.1674], ["N", 0.3333, 0.1667, 0.1674], ["N", 0.5, 0.5, 0.1674], ["N", 0.6667, 0.8333, 0.1674], ["N", 0.5, 0.0, 0.1674], ["N", 0.6667, 0.3333, 0.1674], ["N", 0.8333, 0.6667, 0.1674], ["N", 0.8333, 0.1667, 0.1674], ["Ga", 0.0, 0.5, 0.2063], ["Ga", 0.1667, 0.8333, 0.2063], ["Ga", 0.0, 0.0, 0.2063], ["Ga", 0.1667, 0.3333, 0.2063], ["Ga", 0.3333, 0.6667, 0.2063], ["Ga", 0.3333, 0.1667, 0.2063], ["Ga", 0.5, 0.5, 0.2063], ["Ga", 0.6667, 0.8333, 0.2063], ["Ga", 0.5, 0.0, 0.2063], ["Ga", 0.6667, 0.3333, 0.2063], ["Ga", 0.8333, 0.6667, 0.2063], ["Ga", 0.8333, 0.1667, 0.2063], ["N", 0.1667, 0.6667, 0.219], ["N", 0.3333, 1.0, 0.219], ["N", 0.1667, 0.1667, 0.219], ["N", 0.3333, 0.5, 0.219], ["N", 0.5, 0.8333, 0.219], ["N", 0.5, 0.3333, 0.219], ["N", 0.6667, 0.6667, 0.219], ["N", 0.8333, 1.0, 0.219], ["N", 0.6667, 0.1667, 0.219], ["N", 0.8333, 0.5, 0.219], ["N", 0.0, 0.8333, 0.219], ["N", 1.0, 0.3333, 0.219], ["H", 0.3333, 1.0, 0.2393], ["H", 0.1667, 0.1667, 0.2393], ["H", 0.3333, 0.5, 0.2393], ["H", 0.5, 0.8333, 0.2393], ["H", 0.6667, 0.6667, 0.2393], ["H", 0.6667, 0.1667, 0.2393], ["H", 0.8333, 0.5, 0.2393], ["H", 0.0, 0.8333, 0.2393], ["H", 1.0, 0.3333, 0.2393], ["O", 0.6138, 0.4762, 0.9169], ["O", 0.8217, 0.6367, 0.5931], ["Sr", 0.7499, 0.8179, 0.7555], ["O", 0.5496, 0.5823, 0.853], ["O", 0.4105, 0.995, 0.6629], ["Sr", 0.0282, 0.3764, 0.7695], ["Sr", 0.5424, 0.8866, 0.8083], ["Sr", 0.5042, 0.8457, 0.9315], ["O", 0.1375, 0.6536, 0.652], ["O", 0.7284, 0.8949, 0.8367], ["Sr", 0.3296, 0.4272, 0.936], ["O", 0.8051, 0.334, 0.7544], ["O", 0.2574, 0.3691, 0.8383], ["O", 0.6849, 0.1739, 0.917], ["Sr", 0.346, 0.17, 0.6819], ["Sr", 0.9793, 0.4277, 0.8639], ["Ga", 0.6777, 0.7624, 0.8622], ["Ga", 0.5098, 0.3281, 0.6076], ["O", 0.9885, 0.9904, 0.9642], ["O", 0.941, 0.1037, 0.6403], ["O", 0.1507, 0.3198, 0.5915], ["O", 0.6963, 0.8641, 0.9606], ["O", 0.6027, 0.797, 0.8925], ["O", 0.5147, 0.0256, 0.9633], ["O", 0.1681, 0.439, 0.9002], ["O", 0.3693, 0.1648, 0.5926], ["Ga", 0.9627, 0.5236, 0.666], ["O", 0.5075, 0.7088, 0.7743], ["Sr", 0.3498, 0.5939, 0.8693], ["O", 0.8645, 0.0332, 0.7299], ["Sr", 0.6654, 0.206, 0.6479], ["O", 0.1329, 0.9797, 0.6562], ["Sr", 0.5882, 0.7717, 0.6887], ["Sr", 0.1732, 0.8909, 0.7613], ["Sr", 0.6748, 0.515, 0.6825], ["O", 0.6747, 0.3353, 0.5938], ["Sr", 0.457, 0.5334, 0.8104], ["O", 0.0187, 0.8337, 0.917], ["O", 0.4185, 0.4054, 0.6984], ["Sr", 0.8267, 0.2109, 0.7122], ["O", 0.9621, 0.1975, 0.8543], ["Ga", 0.5164, 0.0153, 0.6924], ["O", 0.8171, 0.7255, 0.8746], ["Sr", 0.2886, 0.8998, 0.8581], ["Ga", 0.2643, 0.5936, 0.661], ["Ga", 0.6809, 0.1774, 0.9524], ["O", 0.0616, 0.176, 0.7954], ["Sr", 0.4785, 0.43, 0.748], ["O", 0.7426, 0.7408, 0.6602], ["O", 0.2663, 0.5694, 0.6965], ["Sr", 0.7264, 0.3221, 0.8064], ["O", 0.6855, 0.6253, 0.7259], ["O", 0.2368, 0.1487, 0.9248], ["Sr", 0.7418, 0.0735, 0.8768], ["Sr", 0.3621, 0.1693, 0.8043], ["O", 0.1089, 0.977, 0.8632], ["O", 0.0593, 0.6826, 0.8679], ["O", 0.9854, 0.9948, 0.5941], ["O", 0.806, 0.641, 0.9624], ["Ga", 0.857, 0.0274, 0.9498], ["O", 0.4145, 0.9039, 0.7207], ["O", 0.9354, 0.8051, 0.7755], ["O", 0.1741, 0.426, 0.6406], ["Sr", 0.98, 0.9391, 0.8188], ["Ga", 0.0775, 0.2824, 0.8252], ["Sr", 0.5449, 0.1434, 0.7499], ["Ga", 0.1568, 0.474, 0.6053], ["Sr", 0.1772, 0.8282, 0.69], ["O", 0.5604, 0.4053, 0.7931], ["O", 0.1403, 0.3101, 0.9633], ["O", 0.1058, 0.2448, 0.6879], ["O", 0.3415, 0.1642, 0.7573], ["O", 0.8146, 0.1667, 0.5941], ["O", 0.8974, 0.0691, 0.9152], ["Sr", 0.3286, 0.6736, 0.743], ["Sr", 0.1466, 0.706, 0.9325], ["O", 0.5024, 0.469, 0.9667], ["O", 0.5423, 0.0958, 0.7965], ["O", 0.9958, 0.5112, 0.961], ["O", 0.6903, 0.8696, 0.5958], ["O", 0.9093, 0.3353, 0.6683], ["Sr", 0.6654, 0.4673, 0.8721], ["Sr", 0.5778, 0.6664, 0.6224], ["O", 0.1988, 0.9225, 0.8104], ["O", 0.6573, 0.3202, 0.9658], ["O", 0.1576, 0.8391, 0.5955], ["O", 0.4356, 0.7186, 0.6502], ["Ga", 0.115, 0.9829, 0.9407], ["O", 0.3349, 0.6617, 0.9585], ["Sr", 0.9908, 0.3378, 0.934], ["O", 0.0196, 0.4165, 0.8158], ["Ga", 0.0073, 0.8092, 0.8799], ["O", 0.1949, 0.9021, 0.9623], ["O", 0.5023, 0.3109, 0.6432], ["O", 0.3455, 0.7398, 0.8346], ["Ga", 0.8516, 0.0364, 0.6073], ["O", 0.3105, 0.6412, 0.5949], ["O", 0.5902, 0.2088, 0.6996], ["Ga", 0.0245, 0.2708, 0.6579], ["Sr", 0.187, 0.1558, 0.6208], ["Sr", 0.1299, 0.6761, 0.8121], ["O", 0.2255, 0.3954, 0.7415], ["Sr", 0.7671, 0.7484, 0.9228], ["Ga", 0.254, 0.3992, 0.7052], ["Sr", 0.1025, 0.1273, 0.7478], ["O", 0.9353, 0.5954, 0.6959], ["O", 0.1224, 0.6404, 0.7635], ["O", 0.8282, 0.1635, 0.9666], ["Ga", 0.8418, 0.4913, 0.6054], ["Sr", 0.1185, 0.1792, 0.8845], ["Sr", 0.9475, 0.9681, 0.6866], ["Sr", 0.33, 0.8465, 0.6239], ["Ga", 0.6564, 0.4752, 0.9514], ["O", 0.3493, 0.8907, 0.9044], ["Sr", 0.9665, 0.8024, 0.627], ["Sr", 0.8802, 0.5874, 0.7441], ["O", 0.9997, 0.4882, 0.5931], ["Sr", 0.4267, 0.1074, 0.9243], ["O", 0.1152, 0.9583, 0.7173], ["O", 0.8279, 0.4998, 0.6412], ["O", 0.6755, 0.0171, 0.6813], ["O", 0.7365, 0.3133, 0.855], ["O", 0.4915, 0.4705, 0.5933]]}, "structure_after_r2scan": {"lattice_angstrom": [[9.567, 5.524, 0.0], [-9.567, 5.524, 0.0], [0.0, 0.0, 50.357]], "sites_fractional": [["Ga", 0.0012, 0.4979, 0.5558], ["Ga", 0.1605, 0.8288, 0.5603], ["Ga", 0.9989, 0.9962, 0.5578], ["Ga", 0.1651, 0.3271, 0.556], ["Ga", 0.3278, 0.6599, 0.5584], ["Ga", 0.3364, 0.1638, 0.5572], ["Ga", 0.4974, 0.4954, 0.5575], ["Ga", 0.6728, 0.8391, 0.5594], ["Ga", 0.4982, 0.9979, 0.5503], ["Ga", 0.6654, 0.3311, 0.5563], ["Ga", 0.8308, 0.6637, 0.5575], ["Ga", 0.8333, 0.1685, 0.5581], ["N", 0.1662, 0.6665, 0.5447], ["N", 0.3294, 0.9943, 0.5442], ["N", 0.168, 0.1612, 0.5446], ["N", 0.3326, 0.4976, 0.5443], ["N", 0.4991, 0.8291, 0.546], ["N", 0.5009, 0.3316, 0.5437], ["N", 0.6644, 0.6678, 0.5457], ["N", 0.8347, 0.0023, 0.5445], ["N", 0.6658, 0.1656, 0.5439], ["N", 0.8329, 0.4968, 0.5443], ["N", 0.997, 0.8299, 0.5447], ["N", 0.9985, 0.3309, 0.5437], ["Ga", 0.1668, 0.6675, 0.5061], ["Ga", 0.3303, 0.9989, 0.5052], ["Ga", 0.1664, 0.1655, 0.5059], ["Ga", 0.3334, 0.4997, 0.5058], ["Ga", 0.5001, 0.8302, 0.5057], ["Ga", 0.5, 0.3334, 0.5055], ["Ga", 0.6665, 0.667, 0.5065], ["Ga", 0.8339, 0.0004, 0.5061], ["Ga", 0.6688, 0.1685, 0.5049], ["Ga", 0.8337, 0.5003, 0.5056], ["Ga", 0.9998, 0.833, 0.5062], ["Ga", 0.9998, 0.333, 0.5054], ["N", 0.0, 0.5, 0.4929], ["N", 0.1667, 0.8333, 0.4929], ["N", 0.0, 0.0, 0.4929], ["N", 0.1667, 0.3333, 0.4929], ["N", 0.3333, 0.6667, 0.4929], ["N", 0.3333, 0.1667, 0.4929], ["N", 0.5, 0.5, 0.4929], ["N", 0.6667, 0.8333, 0.4929], ["N", 0.5, 0.0, 0.4929], ["N", 0.6667, 0.3333, 0.4929], ["N", 0.8333, 0.6667, 0.4929], ["N", 0.8333, 0.1667, 0.4929], ["Ga", 0.0, 0.5, 0.454], ["Ga", 0.1667, 0.8333, 0.454], ["Ga", 0.0, 0.0, 0.454], ["Ga", 0.1667, 0.3333, 0.454], ["Ga", 0.3333, 0.6667, 0.454], ["Ga", 0.3333, 0.1667, 0.454], ["Ga", 0.5, 0.5, 0.454], ["Ga", 0.6667, 0.8333, 0.454], ["Ga", 0.5, 0.0, 0.454], ["Ga", 0.6667, 0.3333, 0.454], ["Ga", 0.8333, 0.6667, 0.454], ["Ga", 0.8333, 0.1667, 0.454], ["N", 0.1667, 0.6667, 0.4413], ["N", 0.3333, 1.0, 0.4413], ["N", 0.1667, 0.1667, 0.4413], ["N", 0.3333, 0.5, 0.4413], ["N", 0.5, 0.8333, 0.4413], ["N", 0.5, 0.3333, 0.4413], ["N", 0.6667, 0.6667, 0.4413], ["N", 0.8333, 1.0, 0.4413], ["N", 0.6667, 0.1667, 0.4413], ["N", 0.8333, 0.5, 0.4413], ["N", 0.0, 0.8333, 0.4413], ["N", 1.0, 0.3333, 0.4413], ["Ga", 0.1667, 0.6667, 0.4025], ["Ga", 0.3333, 1.0, 0.4025], ["Ga", 0.1667, 0.1667, 0.4025], ["Ga", 0.3333, 0.5, 0.4025], ["Ga", 0.5, 0.8333, 0.4025], ["Ga", 0.5, 0.3333, 0.4025], ["Ga", 0.6667, 0.6667, 0.4025], ["Ga", 0.8333, 1.0, 0.4025], ["Ga", 0.6667, 0.1667, 0.4025], ["Ga", 0.8333, 0.5, 0.4025], ["Ga", 0.0, 0.8333, 0.4025], ["Ga", 1.0, 0.3333, 0.4025], ["N", 0.0, 0.5, 0.3897], ["N", 0.1667, 0.8333, 0.3897], ["N", 0.0, 0.0, 0.3897], ["N", 0.1667, 0.3333, 0.3897], ["N", 0.3333, 0.6667, 0.3897], ["N", 0.3333, 0.1667, 0.3897], ["N", 0.5, 0.5, 0.3897], ["N", 0.6667, 0.8333, 0.3897], ["N", 0.5, 0.0, 0.3897], ["N", 0.6667, 0.3333, 0.3897], ["N", 0.8333, 0.6667, 0.3897], ["N", 0.8333, 0.1667, 0.3897], ["Ga", 0.0, 0.5, 0.3509], ["Ga", 0.1667, 0.8333, 0.3509], ["Ga", 0.0, 0.0, 0.3509], ["Ga", 0.1667, 0.3333, 0.3509], ["Ga", 0.3333, 0.6667, 0.3509], ["Ga", 0.3333, 0.1667, 0.3509], ["Ga", 0.5, 0.5, 0.3509], ["Ga", 0.6667, 0.8333, 0.3509], ["Ga", 0.5, 0.0, 0.3509], ["Ga", 0.6667, 0.3333, 0.3509], ["Ga", 0.8333, 0.6667, 0.3509], ["Ga", 0.8333, 0.1667, 0.3509], ["N", 0.1667, 0.6667, 0.3382], ["N", 0.3333, 1.0, 0.3382], ["N", 0.1667, 0.1667, 0.3382], ["N", 0.3333, 0.5, 0.3382], ["N", 0.5, 0.8333, 0.3382], ["N", 0.5, 0.3333, 0.3382], ["N", 0.6667, 0.6667, 0.3382], ["N", 0.8333, 1.0, 0.3382], ["N", 0.6667, 0.1667, 0.3382], ["N", 0.8333, 0.5, 0.3382], ["N", 0.0, 0.8333, 0.3382], ["N", 1.0, 0.3333, 0.3382], ["H", 0.3333, 1.0, 0.3179], ["H", 0.1667, 0.1667, 0.3179], ["H", 0.3333, 0.5, 0.3179], ["H", 0.5, 0.8333, 0.3179], ["H", 0.6667, 0.6667, 0.3179], ["H", 0.6667, 0.1667, 0.3179], ["H", 0.8333, 0.5, 0.3179], ["H", 0.0, 0.8333, 0.3179], ["H", 1.0, 0.3333, 0.3179], ["Ga", 0.0009, 0.5058, 0.9968], ["Ga", 0.1687, 0.8421, 0.9977], ["Ga", 0.0009, 0.9991, 0.0011], ["Ga", 0.1645, 0.3358, 0.9984], ["Ga", 0.3321, 0.6665, 0.995], ["Ga", 0.3351, 0.1694, 0.0071], ["Ga", 0.4992, 0.5024, 0.0016], ["Ga", 0.6693, 0.8366, 0.9979], ["Ga", 0.5009, 0.0009, 0.9998], ["Ga", 0.6689, 0.3346, 0.0029], ["Ga", 0.8308, 0.6652, 0.9983], ["Ga", 0.8385, 0.1717, 0.0038], ["N", 0.1701, 0.6744, 0.0104], ["N", 0.336, 0.0021, 0.0132], ["N", 0.1666, 0.1676, 0.013], ["N", 0.3315, 0.5024, 0.012], ["N", 0.5007, 0.8333, 0.0109], ["N", 0.5021, 0.3349, 0.0146], ["N", 0.6677, 0.6715, 0.0124], ["N", 0.8352, 0.0011, 0.0131], ["N", 0.667, 0.1664, 0.0137], ["N", 0.8346, 0.5027, 0.0128], ["N", 0.9988, 0.8314, 0.012], ["N", 0.0026, 0.3409, 0.0132], ["Ga", 0.1677, 0.6674, 0.0496], ["Ga", 0.3333, 0.9977, 0.0521], ["Ga", 0.1648, 0.1674, 0.0521], ["Ga", 0.3324, 0.5012, 0.0506], ["Ga", 0.4996, 0.8316, 0.0502], ["Ga", 0.5017, 0.3352, 0.053], ["Ga", 0.6679, 0.6684, 0.051], ["Ga", 0.8326, 0.9988, 0.0517], ["Ga", 0.6661, 0.1661, 0.0522], ["Ga", 0.8355, 0.5017, 0.0512], ["Ga", 0.9998, 0.8319, 0.0509], ["Ga", 0.0014, 0.3362, 0.0514], ["N", 0.0, 0.5, 0.0643], ["N", 0.1667, 0.8333, 0.0643], ["N", 0.0, 0.0, 0.0643], ["N", 0.1667, 0.3333, 0.0643], ["N", 0.3333, 0.6667, 0.0643], ["N", 0.3333, 0.1667, 0.0643], ["N", 0.5, 0.5, 0.0643], ["N", 0.6667, 0.8333, 0.0643], ["N", 0.5, 0.0, 0.0643], ["N", 0.6667, 0.3333, 0.0643], ["N", 0.8333, 0.6667, 0.0643], ["N", 0.8333, 0.1667, 0.0643], ["Ga", 0.0, 0.5, 0.1032], ["Ga", 0.1667, 0.8333, 0.1032], ["Ga", 0.0, 0.0, 0.1032], ["Ga", 0.1667, 0.3333, 0.1032], ["Ga", 0.3333, 0.6667, 0.1032], ["Ga", 0.3333, 0.1667, 0.1032], ["Ga", 0.5, 0.5, 0.1032], ["Ga", 0.6667, 0.8333, 0.1032], ["Ga", 0.5, 0.0, 0.1032], ["Ga", 0.6667, 0.3333, 0.1032], ["Ga", 0.8333, 0.6667, 0.1032], ["Ga", 0.8333, 0.1667, 0.1032], ["N", 0.1667, 0.6667, 0.1159], ["N", 0.3333, 1.0, 0.1159], ["N", 0.1667, 0.1667, 0.1159], ["N", 0.3333, 0.5, 0.1159], ["N", 0.5, 0.8333, 0.1159], ["N", 0.5, 0.3333, 0.1159], ["N", 0.6667, 0.6667, 0.1159], ["N", 0.8333, 1.0, 0.1159], ["N", 0.6667, 0.1667, 0.1159], ["N", 0.8333, 0.5, 0.1159], ["N", 0.0, 0.8333, 0.1159], ["N", 1.0, 0.3333, 0.1159], ["Ga", 0.1667, 0.6667, 0.1547], ["Ga", 0.3333, 1.0, 0.1547], ["Ga", 0.1667, 0.1667, 0.1547], ["Ga", 0.3333, 0.5, 0.1547], ["Ga", 0.5, 0.8333, 0.1547], ["Ga", 0.5, 0.3333, 0.1547], ["Ga", 0.6667, 0.6667, 0.1547], ["Ga", 0.8333, 1.0, 0.1547], ["Ga", 0.6667, 0.1667, 0.1547], ["Ga", 0.8333, 0.5, 0.1547], ["Ga", 0.0, 0.8333, 0.1547], ["Ga", 1.0, 0.3333, 0.1547], ["N", 0.0, 0.5, 0.1674], ["N", 0.1667, 0.8333, 0.1674], ["N", 0.0, 0.0, 0.1674], ["N", 0.1667, 0.3333, 0.1674], ["N", 0.3333, 0.6667, 0.1674], ["N", 0.3333, 0.1667, 0.1674], ["N", 0.5, 0.5, 0.1674], ["N", 0.6667, 0.8333, 0.1674], ["N", 0.5, 0.0, 0.1674], ["N", 0.6667, 0.3333, 0.1674], ["N", 0.8333, 0.6667, 0.1674], ["N", 0.8333, 0.1667, 0.1674], ["Ga", 0.0, 0.5, 0.2063], ["Ga", 0.1667, 0.8333, 0.2063], ["Ga", 0.0, 0.0, 0.2063], ["Ga", 0.1667, 0.3333, 0.2063], ["Ga", 0.3333, 0.6667, 0.2063], ["Ga", 0.3333, 0.1667, 0.2063], ["Ga", 0.5, 0.5, 0.2063], ["Ga", 0.6667, 0.8333, 0.2063], ["Ga", 0.5, 0.0, 0.2063], ["Ga", 0.6667, 0.3333, 0.2063], ["Ga", 0.8333, 0.6667, 0.2063], ["Ga", 0.8333, 0.1667, 0.2063], ["N", 0.1667, 0.6667, 0.219], ["N", 0.3333, 1.0, 0.219], ["N", 0.1667, 0.1667, 0.219], ["N", 0.3333, 0.5, 0.219], ["N", 0.5, 0.8333, 0.219], ["N", 0.5, 0.3333, 0.219], ["N", 0.6667, 0.6667, 0.219], ["N", 0.8333, 1.0, 0.219], ["N", 0.6667, 0.1667, 0.219], ["N", 0.8333, 0.5, 0.219], ["N", 0.0, 0.8333, 0.219], ["N", 1.0, 0.3333, 0.219], ["H", 0.3333, 1.0, 0.2393], ["H", 0.1667, 0.1667, 0.2393], ["H", 0.3333, 0.5, 0.2393], ["H", 0.5, 0.8333, 0.2393], ["H", 0.6667, 0.6667, 0.2393], ["H", 0.6667, 0.1667, 0.2393], ["H", 0.8333, 0.5, 0.2393], ["H", 0.0, 0.8333, 0.2393], ["H", 1.0, 0.3333, 0.2393], ["O", 0.613, 0.4764, 0.9167], ["O", 0.8213, 0.6354, 0.5934], ["Sr", 0.7487, 0.8154, 0.7555], ["O", 0.5491, 0.5813, 0.853], ["O", 0.4076, 0.993, 0.6638], ["Sr", 0.0294, 0.3773, 0.77], ["Sr", 0.5426, 0.8835, 0.8078], ["Sr", 0.5048, 0.8469, 0.9309], ["O", 0.1352, 0.652, 0.6525], ["O", 0.7281, 0.8943, 0.8364], ["Sr", 0.3312, 0.4264, 0.9351], ["O", 0.8051, 0.3325, 0.755], ["O", 0.2564, 0.3688, 0.8388], ["O", 0.6807, 0.1679, 0.9169], ["Sr", 0.3417, 0.1677, 0.6829], ["Sr", 0.9799, 0.4279, 0.8644], ["Ga", 0.6778, 0.7618, 0.8618], ["Ga", 0.5076, 0.3265, 0.6079], ["O", 0.988, 0.9915, 0.9642], ["O", 0.9379, 0.1029, 0.6406], ["O", 0.1499, 0.3195, 0.5918], ["O", 0.6945, 0.8633, 0.9608], ["O", 0.6029, 0.797, 0.8921], ["O", 0.5131, 0.0255, 0.9634], ["O", 0.1677, 0.4381, 0.9005], ["O", 0.367, 0.1638, 0.5929], ["Ga", 0.9602, 0.522, 0.6666], ["O", 0.5056, 0.7026, 0.7741], ["Sr", 0.3488, 0.5924, 0.8689], ["O", 0.864, 0.0298, 0.7297], ["Sr", 0.662, 0.2047, 0.649], ["O", 0.1308, 0.9776, 0.6563], ["Sr", 0.5863, 0.7739, 0.6886], ["Sr", 0.1777, 0.8936, 0.7612], ["Sr", 0.6731, 0.5137, 0.6836], ["O", 0.6724, 0.3337, 0.594], ["Sr", 0.4562, 0.5305, 0.8106], ["O", 0.0188, 0.8345, 0.9168], ["O", 0.416, 0.4032, 0.6991], ["Sr", 0.8251, 0.2086, 0.7131], ["O", 0.9618, 0.1982, 0.8549], ["Ga", 0.5136, 0.016, 0.6935], ["O", 0.8179, 0.7265, 0.8743], ["Sr", 0.2889, 0.8982, 0.8577], ["Ga", 0.2624, 0.592, 0.6611], ["Ga", 0.6795, 0.176, 0.9523], ["O", 0.0592, 0.1755, 0.7959], ["Sr", 0.477, 0.4299, 0.7488], ["O", 0.7419, 0.7398, 0.6609], ["O", 0.266, 0.5688, 0.6967], ["Sr", 0.7274, 0.3186, 0.8071], ["O", 0.6854, 0.621, 0.7267], ["O", 0.2371, 0.1495, 0.9252], ["Sr", 0.7397, 0.0735, 0.8761], ["Sr", 0.3636, 0.1691, 0.8053], ["O", 0.1113, 0.9788, 0.8632], ["O", 0.0595, 0.6835, 0.8677], ["O", 0.9853, 0.9948, 0.5944], ["O", 0.8045, 0.6414, 0.9624], ["Ga", 0.8547, 0.0262, 0.9498], ["O", 0.4114, 0.9045, 0.7217], ["O", 0.9399, 0.8104, 0.7748], ["O", 0.1705, 0.4244, 0.6409], ["Sr", 0.9809, 0.9395, 0.8184], ["Ga", 0.0764, 0.282, 0.8257], ["Sr", 0.5441, 0.1471, 0.7507], ["Ga", 0.1554, 0.4735, 0.6057], ["Sr", 0.1757, 0.8267, 0.6904], ["O", 0.5622, 0.4027, 0.7939], ["O", 0.1438, 0.3141, 0.9634], ["O", 0.1046, 0.2435, 0.6878], ["O", 0.3399, 0.1649, 0.7585], ["O", 0.8119, 0.1637, 0.5941], ["O", 0.8953, 0.0671, 0.9152], ["Sr", 0.3271, 0.6718, 0.7431], ["Sr", 0.1479, 0.7075, 0.9321], ["O", 0.5011, 0.4679, 0.9667], ["O", 0.5409, 0.0935, 0.797], ["O", 0.9985, 0.5126, 0.9612], ["O", 0.6899, 0.868, 0.596], ["O", 0.9064, 0.3337, 0.6692], ["Sr", 0.6663, 0.4674, 0.8718], ["Sr", 0.5803, 0.6654, 0.6232], ["O", 0.1999, 0.9218, 0.8105], ["O", 0.658, 0.3205, 0.9656], ["O", 0.1572, 0.8375, 0.5955], ["O", 0.4338, 0.7156, 0.65], ["Ga", 0.1139, 0.9829, 0.9406], ["O", 0.3359, 0.6644, 0.9587], ["Sr", 0.9926, 0.3385, 0.934], ["O", 0.0185, 0.4159, 0.8163], ["Ga", 0.0081, 0.8107, 0.8796], ["O", 0.1928, 0.9019, 0.9625], ["O", 0.4978, 0.3079, 0.6435], ["O", 0.344, 0.737, 0.8342], ["Ga", 0.851, 0.0353, 0.6076], ["O", 0.3084, 0.6404, 0.595], ["O", 0.5881, 0.2095, 0.7003], ["Ga", 0.0211, 0.2696, 0.6582], ["Sr", 0.186, 0.1553, 0.6219], ["Sr", 0.1265, 0.6753, 0.8124], ["O", 0.2227, 0.3932, 0.7417], ["Sr", 0.766, 0.7491, 0.9222], ["Ga", 0.2515, 0.3977, 0.7055], ["Sr", 0.1006, 0.1257, 0.7484], ["O", 0.9344, 0.596, 0.6963], ["O", 0.1218, 0.64, 0.7639], ["O", 0.8277, 0.1638, 0.9665], ["Ga", 0.8392, 0.489, 0.606], ["Sr", 0.1175, 0.1777, 0.8846], ["Sr", 0.9475, 0.9667, 0.6872], ["Sr", 0.3287, 0.8469, 0.6247], ["Ga", 0.6556, 0.4751, 0.9512], ["O", 0.348, 0.89, 0.9043], ["Sr", 0.9662, 0.8004, 0.6275], ["Sr", 0.8793, 0.586, 0.7447], ["O", 0.9975, 0.4866, 0.5935], ["Sr", 0.4266, 0.1077, 0.9235], ["O", 0.1214, 0.964, 0.7171], ["O", 0.8251, 0.4969, 0.6417], ["O", 0.6726, 0.0182, 0.6821], ["O", 0.7368, 0.31, 0.8558], ["O", 0.4916, 0.4703, 0.5935]]}, "definitions": "The barrier for holes is the channel's valence edge less the insulator's, and that for electrons is the insulator's conduction edge less the channel's. By our own rule, the glass's valence edge passes over one filled level for every 20 anions, which in oxides usually puts it 0.2 to 0.7 eV under the highest, and with nitrogen can put it further. Its conduction edge passes over up to as many empty levels that are spread over fewer than ten atoms.", "run_times": ["r²SCAN and HSE06 on the channel's crystal (4 atoms): 11 s on 16 vCPUs (Intel Xeon).", "melt, quench and vibrations of the glass with PET-MAD, 6 runs (101 atoms): 929 to 975 s each on 4 vCPUs (Intel Xeon).", "r²SCAN relaxation of the glass in the DFT code, 6 runs (101 atoms): 271 to 948 s each on 16 vCPUs (Intel Xeon).", "levels of the glass in the DFT code, once with HSE06 and twice with dielectric-dependent PBE0, 6 runs (101 atoms): 390 to 1,043 s each on 16 vCPUs (Intel Xeon).", "melt and quench of the insulator on the channel with PET-MAD, 10 runs (291 atoms): 673 to 2,054 s each on 16 vCPUs (AMD EPYC, Intel Xeon).", "r²SCAN relaxation of the stack in the DFT code, 10 runs (381 atoms): 412 to 1,429 s each on 16 vCPUs (AMD EPYC, Intel Xeon)."]}